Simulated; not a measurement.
{"formula": "KAg5S3", "space_group": "P-62c", "property": "point defect", "of": {"defect": "interstitial H"}, "method": {"name": "HSE06 supercell at one k-point, with the atoms held where r²SCAN left them after a search in PBEsol, and corrected for its size", "program": "VASP 6.6.1, with our DFT code for the band gap and the permittivities, and pydefect 0.10.1 for the correction", "known_error": "Hydrogen's levels were 0.09 eV from measured ones on average in eight semiconductors."}, "notes": ["Charges from +1 to −1 were calculated, in a supercell of 108 atoms whose images lie 13.4 Å apart. There, at one mean-value k-point, away from Γ, VASP relaxed twelve defect structures with PBEsol, and then, with r²SCAN, the best at each charge that the defect held. A relaxation stops, often at its first step in the second functional, once it is predicted to gain under 4 meV more in the first or 8 meV in the second, and that gain is counted. One that runs out of steps may have up to 50 meV left. The size correction (after Kumagai and Oba) uses a static permittivity of 8.8 to 10.4 by axis.", "Only its likeliest places were calculated, so a lower one may have been missed. Only the nearest neighbours are listed, so longer bonds may be left out.", "A shallow level's depth isn't the hybrid's own, since the model takes its mass and permittivity from the study in r²SCAN.", "The remaining notes are on the crystal's structure and ground state.", "r²SCAN puts Cu's and Ag's filled d levels too high, so such a compound's gap is typically 0.6 to 1.1 eV too narrow, and can close."], "caution": "Some of these results are doubtful; see the notes after them.", "structure": {"cell": {"a": 13.358, "c": 7.929}, "sites": [["K", "2a", 0, 0, 0], ["K", "4f", "1/3", "2/3", 0.0006], ["Ag", "6g", 0.475, 0, 0], ["Ag", "6h", 0.3085, 0.0036, 0.25], ["Ag", "6h", 0.3574, 0.3579, 0.25], ["Ag", "12i", 0.1541, 0.8208, 0.0004], ["S", "6h", 0.0895, 0.8728, 0.25], ["S", "6h", 0.1167, 0.5397, 0.25], ["S", "6h", 0.449, 0.2239, 0.25]], "relaxed_in": "r²SCAN", "starting_structure": "a measured one from the Crystallography Open Database"}, "values": {"host_band_gap_eV": 1.21, "stable_charges": [1, 0], "transition_levels": [{"charges": "+1/0", "above_valence_band_eV": 1.18, "below_conduction_band_eV": 0.03, "kind": "shallow donor"}]}, "ground_state": {"method": "r²SCAN", "program": "our DFT code", "energy_above_hull_meV_per_atom": 0, "magnetic_order": "none"}, "notes_on_the_results": {"notes": ["VASP then ran HSE06 on four of the defect's structures and on the perfect cell, with the atoms held. Those are the states that were stable in r²SCAN or might become so, and the hybrid hasn't tested any other charge. The valence-band top is the perfect cell's highest level, moved by r²SCAN's step from its k-point to the true top, and the gap of 1.2 eV is HSE06's by our DFT code.", "As the Fermi level rises through the gap, the defect's charge goes from +1 to 0. (+1/0) is shallow: no deeper state of its electron was found, and a hydrogen-like model with a calculated band mass of 0.18 free-electron masses binds it by roughly 0.026 eV. No negative state was found to be stable in the gap (though the crossing (+1/−1) lies only 0.15 eV inside the conduction band).", "Counting from the valence-band top, the study from r²SCAN's energies, in the same gap, has (+1/0) shallow, about 0.026 eV from the conduction-band bottom by a hydrogen-like model.", "At a charge of +1, it has 1 S at 1.35 Å, and one Ag atom has moved 0.9 Å away from it.", "These further numbers aren't settled. Another state at a charge of 0 isn't counted, since some of the charge is in a band. If it is counted, then by HSE06's own states, at +1, 0 and −1, (+1/0) lies 0.56 eV inside the conduction band. The energy of so spread an electron depends on the cell. At its one k-point, the perfect crystal's lowest empty level lies 0.64 eV above the conduction-band bottom, and the electron gains up to 0.05 eV by exchange with itself."]}, "run_times": {"this_property": ["Our DFT code, r²SCAN single point (54 atoms, 12 k-points): 67 s on 4 vCPUs (Intel Xeon).", "Our DFT code, HSE06 single point, 2 runs (54 atoms, 12 k-points): 7.3 to 8.2 min each on 32 vCPUs (Intel Xeon).", "Our DFT code, r²SCAN single point with band energies (54 atoms, 36 k-points, bands at 4 k-points): 53 s on 16 vCPUs (Intel Xeon).", "Our DFT code, r²SCAN DFPT Γ-point phonons, permittivity and Born charges with their ground state (54 atoms, 36 k-points, 96-point k-mesh for the density and further k-points of its own for the field's response): 31 min on 16 vCPUs (Intel Xeon).", "pydefect, finite-size charge corrections, 14 runs: 2 to 3 s each on 4 vCPUs (AMD EPYC), summing to 35 s.", "Its runs, timed or not, include those on the perfect crystal, and the semilocal search for the defect's structures."]}}